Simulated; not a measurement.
{"step": "PH3* → PH2* + H*", "face": "θ-CuAl₂(101)", "about": "Part of a network of reactions for the thermal atomic layer deposition of CuAl2 on itself. The slab was cut from the crystal at rev-vdW-DF2's lattice (a = 6.044, c = 4.870 Å), and is 6.3 Å thick, with its lowest 42% of atoms held and Al and Cu outermost. In rev-vdW-DF2 its surface energy is 20% above that of the lowest face that was tried, (001), at chemical potentials midway between those of the film's equilibria with its two neighbouring solids. In rev-vdW-DF2's tests of this slab with Cl, CO and an adatom, a finer k-mesh than the energies' moved an energy of adsorption by up to 0.03 eV (2.5%), a wider cell (where the site was the same) by 0.01 eV (1.1%), and more held layers by 0.11 eV (10.4%), where the percentages are of those energies' mean size. By rev-vdW-DF2's static energies this ending would take up more Al even at the film's Al-poor limit, so a lone fragment here binds to a face that would probably be partly covered. The film is taken to be this form of the crystal, though it may grow in another, or be amorphous.", "method": "Plane-wave PAW DFT in our DFT code. rev-vdW-DF2 made the structures and vibrations, from starts that learned potentials proposed, and r²SCAN+rVV10, optB88-vdW and RPBE are single points on those structures. optB88-vdW is close kin to rev-vdW-DF2, so their agreement shows little, and RPBE has no dispersion, so it binds large fragments too weakly. A star marks what is adsorbed. Each fragment is alone in its cell on a clean face, where a film that grows is crowded and rough. Energies are electronic, with no zero-point energy unless they say so. The slab is Al48Cu24, with its lowest 30 atoms held, in a cell of 1.41 nm² by 22.5 Å, with a dipole correction. Its k-mesh is 2×2 shifted for structures and 3×3 shifted for energies, which are extrapolated from a Gaussian smearing of 0.2 eV. Each energy had a search for lower electronic states. rev-vdW-DF2's also tested for a magnet, and the other methods have spin only where it found one. Wavenumbers are with the slab held still, so by the reduced mass the stretch of a bond to one of its atoms is too low, by up to about half where that atom is much the lighter. Reactants and products are each at their lowest found, and apart, from runs that aren't among those timed here. Free molecules and solids were relaxed in rev-vdW-DF2 too, in cells and meshes of their own, and each method has one cutoff for them and the slab. Atoms count as bonded within 1.22 times the sum of their covalent radii plus 0.1 Å, and hollows of different stacking aren't told apart.", "search": "The learned potential PET-MAD began 18 scans and 40 guesses with the bonds half made, and refined the lowest, which it also tried at 24 other places. Another learned potential climbed from 32 copies of the lowest tops. DFT tried 3 of the lowest paths, and a lower one may exist. Moves between sites and conformers are taken to be faster than the step. One calculator jumped between all these structures, which is the likely cause of any warning on its trajectory's energy.", "known_errors": ["Against 15 barriers of small molecules on Ru, Rh, Ir and NiAl, derived from measurements (three are those of functionals that match molecular beams, one of them RPBE), the mean absolute error was 0.41 eV (46% of the mean size) in rev-vdW-DF2, 0.50 (55%) in r²SCAN+rVV10, 0.35 (39%) in optB88-vdW and 0.16 (18%) in RPBE. On average rev-vdW-DF2 put the 7 from the gas 0.56 eV (77%) too low, the 5 splittings on the surface 0.29 eV (31%) too low and the 3 recombinations 0.28 eV (22%) too high. In rev-vdW-DF2, 29 differences between them of over 0.2 eV (0.87 on average) were 58% off, and 86% had the right sign. So rev-vdW-DF2 missed our pass mark (0.2 eV and 25%, with differences under 50% off and 85% right in sign). RPBE met it. Trends between faces are barely tested. No measured case had a halogen, a precursor or a large ligand, or was on Mo or a silicide.", "A random 162 steps were searched again on PET-MAD alone, about three times as hard and from another seed. In rev-vdW-DF2 its top was over 0.1 eV lower (about 14% of a typical barrier) in 24, and that much higher in 11. Only 10 of the lower ones were converged saddles that lead to the products, and those were at most 0.5 eV lower.", "As a test of the program alone, VASP made r²SCAN+rVV10 single points on the same structures for 1099 steps of smaller fragments without spin. Its barriers differed from our DFT code's by a mean 0.004 eV (0.6% of their mean size), and by at most 0.03."], "outcome": "The top is a saddle that was converged on DFT's forces, with a negative curvature along its mode. DFT relaxations from its two sides gave the structures before and after it. Those could stop at 0.05 eV/Å, so either may be a shelf and no true minimum.", "top_above_the_reactants_eV": {"rev-vdW-DF2": 0.72, "r²SCAN+rVV10": 0.6, "optB88-vdW": 0.77, "RPBE": 0.81, "range": "0.21 eV, 29% of their mean size (0.17 eV without RPBE)"}, "top_above_the_free_molecule_eV": {"rev-vdW-DF2": 0.11, "r²SCAN+rVV10": -0.18, "optB88-vdW": 0.2, "RPBE": 0.61, "range": "0.79 eV, 287% of their mean size (0.38 eV without RPBE)", "signs": "differ"}, "reaction_energy_eV": {"rev-vdW-DF2": -0.45, "r²SCAN+rVV10": -0.61, "optB88-vdW": -0.46, "RPBE": -0.37, "range": "0.24 eV, 51% of their mean size (0.16 eV without RPBE)", "signs": "agree"}, "rates": {"about": "By transition-state theory, at kT/h over the highest in free energy of the top and the two sides, with no tunnelling, diffusion or count of equivalent paths. Where two fragments meet, a constant is per site, and is to be multiplied by both coverages. The adsorbate's atoms vibrate harmonically on a rigid slab, with imaginary modes and those under 50 cm⁻¹ raised to that, which understates the entropy of what is loosely bound.", "°C": [200, 300, 400], "forward": {"rev-vdW-DF2_zero_point_change_to_the_top_eV": -0.12, "rev-vdW-DF2_prefactor_over_the_top_at_300_°C_per_s": "3.2e+12", "log10_rate_constant_per_s": {"rev-vdW-DF2": [6.1, 7.3, 8.1], "r²SCAN+rVV10": [7.3, 8.3, 9.0], "optB88-vdW": [5.6, 6.8, 7.7], "RPBE": [5.2, 6.5, 7.4], "range": [2.1, 1.8, 1.6], "range_without_RPBE": [1.7, 1.5, 1.3]}}, "backward": {"rev-vdW-DF2_zero_point_change_to_the_top_eV": -0.05, "rev-vdW-DF2_prefactor_over_the_top_at_300_°C_per_s": "1.5e+13", "log10_rate_constant_per_s": {"rev-vdW-DF2": [1.2, 3.4, 4.9], "r²SCAN+rVV10": [0.7, 2.9, 4.5], "optB88-vdW": [0.6, 2.8, 4.4], "RPBE": [1.1, 3.3, 4.8], "range": [0.6, 0.6, 0.5], "range_without_RPBE": [0.6, 0.6, 0.5]}}, "from_the_gas": {"about": "Of an ideal gas that is trapped at every collision, and then either leaves or takes this step, on 15 sites a nm².", "collisions_per_site_and_s_at_10_Pa": [14000.0, 13000.0, 12000.0], "log10_chance_per_collision": {"rev-vdW-DF2": [-3.9, -3.6, -3.4], "r²SCAN+rVV10": [-0.8, -1.0, -1.2], "optB88-vdW": [-4.8, -4.4, -4.0], "RPBE": [-9.1, -7.9, -7.0], "range": [8.3, 6.9, 5.8], "range_without_RPBE": [4.0, 3.4, 2.8]}}}, "in_rev-vdW-DF2": {"apart": {"PH3*": "P to 1 Cu", "H*": "H to 1 Al and 1 Cu", "PH2*": "P to 1 Al and 1 Cu"}, "along_the_path": {"before": {"eV_against_the_top_on_the_structures_mesh": -0.45, "parting_P1–H4_Å": 1.42, "bonded": "P to 1 Al"}, "top": {"eV_against_the_top_on_the_structures_mesh": 0.0, "parting_P1–H4_Å": 1.81, "bonded": "P to 1 Al and 1 Cu; H to 1 Cu"}, "after": {"eV_against_the_top_on_the_structures_mesh": -0.7, "parting_P1–H4_Å": 2.94, "bonded": "P to 1 Al and 1 Cu; H to 1 Al and 1 Cu"}}, "at_the_top": {"bonds_to_the_slab_Å": {"P1–Cu(s)": [2.36], "P1–Al(s)": [2.42], "H4–Cu(s)": [1.61]}, "own_bonds_Å": {"P1–H2": 1.42, "P1–H3": 1.42, "P1–H4": 1.81}, "bader_charge_e": -0.44, "bader_charges_e": {"P1": 0.56, "H2": -0.42, "H3": -0.42, "H4": -0.16}, "work_function_eV": {"clean": 4.6, "with_it": 4.19}, "d_band_centre_of_the_bonded_atoms_when_clean_eV": -3.3, "largest_move_of_a_slab_atom_Å": 0.25, "wavenumbers_cm-1": "853i 57 177 230 340 367 454 616 1023 1421 2320 2357", "structure_Å": "P1 0.00 0.00 1.71; H2 0.98 0.54 2.59; H3 -0.86 -0.67 2.63; H4 1.09 -1.37 1.24; Cu(s) 0.68 -1.05 -0.29; Al(s) -0.79 1.36 -0.13"}}, "notes": ["No barrier was sought between the gas and its adsorbed state."], "run_times": ["a search for a fragment's poses with the learned potential PET-MAD (76 atoms): 240 s on 16 vCPUs (Intel Xeon).", "a search for a step's saddles with the learned potential PET-MAD (76 atoms): 544 s on 16 vCPUs (Intel Xeon).", "rev-vdW-DF2 search for a saddle and its ends in our DFT code, with the learned potential PET-MAD choosing the steps (76 atoms): 687 s on 16 vCPUs (AMD EPYC).", "rev-vdW-DF2 relaxation of a slab in our DFT code (72 atoms): 53 s on 16 vCPUs (Intel Xeon).", "rev-vdW-DF2 single point on a slab in our DFT code, with a search for lower electronic states, 3 runs (72 to 76 atoms): 18 to 378 s each on 16 vCPUs (AMD EPYC, Intel Xeon).", "r²SCAN+rVV10 single point on a slab in our DFT code, with a search for lower electronic states, 2 runs (72 to 76 atoms): 152 to 249 s each on 16 vCPUs (Intel Xeon).", "optB88-vdW single point on a slab in our DFT code, with a search for lower electronic states, 2 runs (72 to 76 atoms): 28 to 50 s each on 16 vCPUs (AMD EPYC).", "RPBE single point on a slab in our DFT code, with a search for lower electronic states, 2 runs (72 to 76 atoms): 21 to 32 s each on 16 vCPUs (AMD EPYC).", "searches for saddles and their ends with a learned potential, and not DFT (76 atoms): 11 s on one shared H100.", "rev-vdW-DF2 force constants of an adsorbate by finite differences in our DFT code (76 atoms): 387 s on 16 vCPUs (AMD EPYC)."]}